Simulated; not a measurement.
{"formula": "CaBi2TiO6", "space_group": "R3", "property": "relaxed structure and formation energy", "method": {"name": "r²SCAN", "program": "dft", "known_error": "On oxides and halides in our tests, it missed measured formation enthalpies by 0.07 eV per atom and volumes by 1% on average. Its competing phases and elements may have used any of our builds. Put on one zero, their energies agreed within 0.13 meV per atom in nine of ten, but about one magnetic run in fifty ended in another state."}, "notes": ["A learned potential took the relaxation's first steps, and DFT finished it. No distortion of lower symmetry was looked for, except any that an order of spins or orbitals brings, so the crystal may be unstable against one.", "The values with spin–orbit coupling rest on a further run, with no atom moved. All the others leave it out. In our tests on four compounds of Pb, formation energies lay 0.12 eV per atom below measured enthalpies on average without the coupling, and 0.03 below with it.", "The hull is built from a list of measured and predicted phases of these elements, in the same method. Most of those were relaxed by a learned potential and then loosely by DFT, which in a few left the potential's cell as it was.", "In our tests the cohesive energies of 22 transition metals missed by 0.4 eV per atom on average, and a compound carries its elements' errors in proportion.", "Without spin–orbit coupling, which lowers free atoms of Tl, Pb, Bi and Po, the cohesive energy is too high.", "A label such as Bi1 counts that element's sites, in the structure's order.", "Our list of phases has no other structure of this formula, so none was compared.", "With spin–orbit coupling a gap in r²SCAN is usually too narrow, so it needn't be nearer the real one than the gap without."], "structure": {"cell": {"a": 5.793, "c": 14.543}, "sites": [["Ca", "3a", 0, 0, 0], ["Bi", "3a", 0, 0, 0.2214], ["Bi", "3a", 0, 0, 0.7144], ["Ti", "3a", 0, 0, 0.5031], ["O", "9b", 0.031, 0.7545, 0.6047], ["O", "9b", 0.0951, 0.3396, 0.1125]], "relaxed_in": "r²SCAN", "before_relaxation": {"source": "a calculated one from the Alexandria database", "space_group": "R3", "cell": {"a": 5.823, "c": 14.798}, "sites": [["Ca", "3a", 0, 0, 0], ["Bi", "3a", 0, 0, 0.2206], ["Bi", "3a", 0, 0, 0.7142], ["Ti", "3a", 0, 0, 0.5026], ["O", "9b", 0.026, 0.748, 0.6038], ["O", "9b", 0.0876, 0.3429, 0.1117]]}}, "values": {"formation_energy_eV_per_atom": -2.301, "energy_above_hull_meV_per_atom": 64, "cohesive_energy_eV_per_atom": 5.14, "band_gap_eV": 3.34, "gap_is_direct": false, "least_direct_gap_eV": 3.43, "density_g_per_cm3": 7.09, "volume_Å3_per_atom": 14.09, "magnetic_order": "none", "formation_energy_with_spin_orbit_eV_per_atom": -2.209, "band_gap_with_spin_orbit_eV": 2.82, "least_direct_gap_with_spin_orbit_eV": 2.85, "dimensions_of_bonding": 3, "is_polar": true, "nearest_neighbours_Å": {"Ti–O": 1.89, "Bi–O": 2.2, "Ca–O": 2.24}, "neighbours": {"Ca": "6 O (3 at 2.24 and 3 at 2.40 Å) [CaO₆ octahedron, angles 79 to 105°]", "Bi1": "6 O (3 at 2.37 and 3 at 2.41 Å)", "Bi2": "6 O (3 at 2.20 and 3 at 2.64 Å)", "Ti": "6 O (3 at 1.89 and 3 at 2.12 Å) [TiO₆ octahedron, uneven bonds, angles 77 to 102°]", "O1": "1 Ti at 2.12 Å, 2 Bi at 2.20 and 2.41 Å and 1 Ca at 2.24 Å", "O2": "1 Ti at 1.89 Å, 2 Bi at 2.37 and 2.64 Å and 1 Ca at 2.40 Å"}, "shortest_distances_of_other_pairs_Å": {"Bi–Ti": 3.07, "Ca–Bi": 3.22}, "lowest_mixture_of_other_formulas": [{"formula": "Bi2O3", "space_group": "P2_1/c", "share_of_atoms": 0.5, "formation_energy_eV_per_atom": -1.284, "structure_is_from": "the Materials Project"}, {"formula": "CaTiO3", "space_group": "Pnma", "share_of_atoms": 0.5, "formation_energy_eV_per_atom": -3.447, "structure_is_from": "the Materials Project"}], "energy_above_that_mixture_meV_per_atom": 64}, "notes_on_the_results": {"notes": ["Through its 6 O, Ca shares a face with 1 Bi, edges with 3 Bi, and corners with 3 Bi and 6 Ti. Through its 6 O, Bi1 shares a face with 1 Ca, edges with 3 Ti, and corners with 3 Ca and 6 Bi (Bi–O–Bi 114 to 124°). Through its 6 O, Bi2 shares a face with 1 Ti, edges with 3 Ca, and corners with 6 Bi (Bi–O–Bi 114 to 124°) and 3 Ti. Through its 6 O, Ti shares a face with 1 Bi, edges with 3 Bi, and corners with 6 Ca and 3 Bi.", "The formation energy is relative to fcc Ca, rhombohedral Bi, ω-Ti (lower in r²SCAN than its usual form) and O₂ molecules.", "No moments survive from a start with parallel spins.", "The band gap is indirect, from a point near k = (0.63, −0.59, 0.49) to the zone-boundary point k = (0.5, 0, 0.5). The least direct gap lies at a point near k = (0.06, 0.4, 1.22). Here k is in the reciprocal axes of the conventional cell.", "Without spin–orbit coupling, a wide gap in r²SCAN of an oxide of Bi is typically within about 10% of the measured edge of absorption."]}, "run_times": {"relaxation_and_ground_state": ["The learned potential PET-MAD, first guess at the structure, which DFT may not use (10 atoms): 12 s on 4 vCPUs (AMD EPYC).", "r²SCAN single point, 3 runs (10 atoms): from 7 s (50 k-points) to 16 s (320 k-points) on 4 vCPUs (AMD EPYC), summing to 36 s.", "r²SCAN relaxation (10 atoms, 4×4×4 k-mesh, 8 steps): 16 s on 4 vCPUs (AMD EPYC).", "r²SCAN single point with band energies, 3 runs (10 atoms, 4×4×4 k-mesh): from 12 s (bands at 45 k-points) to 17 s (bands at 82 k-points) on 4 vCPUs (AMD EPYC), summing to 44 s.", "r²SCAN+SOC single point with band energies (10 atoms, 50 k-points, bands at 11 k-points): 19 s on 4 vCPUs (AMD EPYC).", "r²SCAN+SOC single point with band energies (10 atoms, 50 k-points, with a search for the band edges over many further k-points): 15 s on 16 vCPUs (AMD EPYC).", "Together these used 12 vCPU-minutes."]}}